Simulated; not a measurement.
{"formula": "Co2O(AsO4)", "space_group": "Pnnm", "property": "a calculation that gave no result", "of": {"calculation": "magnetocrystalline anisotropy", "settings": {"functional": "r2SCAN", "self-consistent": false}}, "method": {"name": "magnetocrystalline anisotropy, for the crystal as relaxed in r²SCAN+U (U = 2.3 eV on Co)", "program": "dft"}, "notes": ["The remaining notes are on the crystal's structure and ground state.", "In our tests on oxides, the gap in r²SCAN with a U missed measured ones by 0.5 eV on average, and was about as often too wide as too narrow.", "r²SCAN+U can choose the wrong magnetic order, or give one to a crystal that really has none."], "structure": {"cell": {"a": 8.436, "b": 8.375, "c": 5.833}, "sites": [["Co", "4e", 0, 0, 0.2455], ["Co", "4g", 0.1205, 0.3474, 0], ["As", "4g", 0.245, 0.7414, 0], ["O", "4g", 0.0692, 0.1258, 0], ["O", "4g", 0.1065, 0.5965, 0], ["O", "4g", 0.4224, 0.6376, 0], ["O", "8h", 0.2312, 0.8574, 0.2356]], "relaxed_in": "r²SCAN+U (U = 2.3 eV on Co)", "starting_structure": "a calculated one from the Materials Project"}, "ground_state": {"method": "r²SCAN+U", "program": "dft", "energy_above_hull_meV_per_atom": 68, "magnetic_order": "antiferromagnetic"}, "notes_on_the_results": {"notes": ["The anisotropy is not settled, since the spins' response to spin–orbit coupling comes out unstable. An unstable response may be the method's fault, or the calculated collinear order may be no minimum."]}, "run_times": {"this_calculation": ["r²SCAN single point with force-theorem magnetic anisotropy, stopped by an error, 3 runs (32 atoms, 54 k-points, spin-polarised): 1.8 to 5.0 min each on 16 vCPUs (AMD EPYC), summing to 9.2 min."]}}